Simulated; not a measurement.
{"formula": "LaMg", "space_group": "Pm-3m", "property": "relaxed structure and ground state", "method": {"name": "AM05", "program": "VASP 6.6.1", "in_general": "The crystal is relaxed with density functional theory in VASP, a plane-wave PAW code, using AM05, a GGA functional, with spin. DFT starts from a learned potential's guess (PET-MAD or PET-OMat) where that lies near the starting structure, and from the starting structure too where the guess goes far. A few collinear magnetic orders are tried wherever a moment survives, and the relaxation keeps the starting symmetry unless such an order lowers it. All this is at 0 K, for perfectly ordered crystals, without zero-point energy, spin–orbit coupling, a Hubbard U or long-range dispersion forces. VASP gives the energies, forces and stresses, and our own optimiser moves the atoms and the cell, with the stress corrected for the finite cutoff."}, "structure": {"cell": {"a": 3.922}, "sites": [["La", "1a", 0, 0, 0], ["Mg", "1b", 0.5, 0.5, 0.5]], "relaxed_in": "AM05", "starting_structure": "a measured one from the Crystallography Open Database", "before_relaxation": {"space_group": "Pm-3m", "cell": {"a": 3.97}, "sites": [["La", "1a", 0, 0, 0], ["Mg", "1b", 0.5, 0.5, 0.5]]}}, "values": {"volume_Å3_per_atom": 30.17, "density_g_per_cm3": 4.49, "formation_energy_eV_per_atom": -0.098, "band_gap_eV": 0.0, "magnetic_order": "none"}, "measured": ["Measured at an unlisted temperature: a = 3.970 Å (Iandelli and Palenzona, Journal of the Less-Common Metals 9, 1, 1965; COD 1523871). The relaxed volume is 3.6% smaller."], "notes_on_the_results": {"notes": ["Relaxed LaMg: space group Pm-3m, 2 atoms in the primitive cell, 30.17 Å³ per atom, 4.49 g/cm³", "Neighbours: La has 8 Mg at 3.40 Å and 6 La at 3.92 Å. Mg has 8 La at 3.40 Å [cube]. The shortest Mg–Mg distance is 3.92 Å.", "Formation energy: −0.098 eV per atom, from double hcp La (space group P6_3/mmc) and hcp Mg (space group P6_3/mmc).", "Magnetism: no moments. No lower state came from starting with parallel spins.", "Band gap (AM05): none, so it is a metal. The density of states at the Fermi level, averaged over about 0.1 eV, is 1.06 per eV per atom."]}, "run_times": {"this_calculation": ["VASP, AM05 single point, 3 runs (2 atoms, light settings): from 12 s (686 k-points) to 14 s (5×5×5 k-mesh, spin-polarised) on 16 vCPUs, summing to 39 s.", "The learned potential PET-OMat, finite-difference Hessian to precondition DFT's relaxation, 2 runs (2 atoms): 16 to 18 s each on 4 vCPUs (AMD EPYC).", "VASP, AM05 relaxation, 2 runs (2 atoms, 3 steps): 32 s (686 k-points) and 41 s (2,048 k-points) on 16 vCPUs (AMD EPYC).", "VASP, AM05 single point with band energies (2 atoms, 686 k-points, bands at 85 k-points): 13 s on 16 vCPUs (Intel Xeon).", "Together these used 36 vCPU-minutes."]}}